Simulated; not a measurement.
{"formula": "ScNi2Sn", "space_group": "Fm-3m", "property": "phonon-limited electrical resistivity", "method": {"name": "Harmonic phonons and their coupling to the electrons by linear response in r²SCAN, without spin–orbit coupling, and then the Boltzmann equation, whose result our own script scales to the converged plasma energy", "program": "dft", "known_error": "In our tests it gave 0.35 to 1.6 times the measured resistivities of 37 compounds, and typically 0.85 times."}, "notes": ["The mesh of phonons stands for a supercell 13 Å wide. The electrons' smearing of 0.4 eV, with which the phonons were calculated, can hide a weak charge-density wave. For the sums over the Fermi surface, the phonons and their coupling were interpolated onto a much denser mesh.", "The wire is a square one along an edge of the cubic cell, whose walls scatter every electron diffusely. Wires in other directions may differ: in our two tests on cubic metals, they gave up to 7% more in NiAl, and about twice as much in ReO₃.", "In our tests on 20 superconductors, λ in r²SCAN was typically 1.5 times the value inferred from experiment."], "caution": "Some of these results are doubtful; see the notes after them.", "values": {"resistivity_300K_microohm_cm": 42, "resistivity_rise_300K_percent_per_K": 0.35, "resistivity_77K_microohm_cm": 8.3, "resistivity_of_8nm_wire_along_best_of_three_axes_300K_microohm_cm": 54, "current_weighted_mean_free_path_300K_nm": 3.7, "drude_lifetime_300K_fs": 7.4, "electronic_thermal_conductivity_by_wiedemann_franz_300K_W_per_m_K": 17, "plasma_energy_eV": 3.9, "root_mean_square_fermi_speed_1e6_m_per_s": 0.41, "states_of_both_spins_at_fermi_level_per_eV_per_atom": 0.54, "electron_phonon_coupling_lambda": 0.49, "transport_electron_phonon_coupling": 0.58, "phonon_energy_below_which_half_of_the_transport_coupling_lies_meV": 11, "phonon_energy_below_which_half_of_the_resistivity_at_77K_lies_meV": 11}, "structure": {"cell": {"a": 6.21}, "sites": [["Sc", "4a", 0, 0, 0], ["Ni", "8c", 0.25, 0.25, 0.25], ["Sn", "4b", 0.5, 0.5, 0.5]], "relaxed_in": "r²SCAN", "starting_structure": "a measured one from the Crystallography Open Database"}, "ground_state": {"method": "r²SCAN", "program": "dft", "energy_above_hull_meV_per_atom": 5, "magnetic_order": "none"}, "notes_on_the_results": {"notes": ["The density of states is averaged over much less than 0.1 eV, and a mean over that range differs from it.", "In μΩ cm, the resistivity is 1207 times the transport coupling, λ_tr, over the square of the plasma energy in eV, times 0.98 for how fully 300 K excites the phonons, and times 0.95 for the rest: the current favours the states that scatter least, and the bands change within kT of the Fermi level. The rise with temperature and the value at 77 K are by Ziman's formula, which at 77 K lay 10 to 80% above the full Boltzmann equation in our tests.", "The mean free path isn't scaled to the converged plasma energy, and its convergence with the mesh for the Fermi surface wasn't checked. With an eighth of the points on the mesh for the Fermi surface, the resistivity comes out within 1%, and the wire's differs by 3%. The full mesh's density of states is within 3% of the converged one. The phonons' own mesh wasn't refined. The phonons were calculated directly at none of the wavevectors that would double the primitive cell, so an instability there could be missed."]}, "run_times": {"this_property": ["r²SCAN single point (4 atoms, 6×6×6 k-mesh): 6 s on 4 vCPUs (AMD EPYC).", "r²SCAN relaxation, 2 runs (4 atoms, 2 steps): 4 s (9×9×9 k-mesh) and 10 s (15×15×15 k-mesh) on 4 vCPUs (AMD EPYC).", "r²SCAN DFPT electron–phonon coupling with its ground state, Boltzmann resistivity and Eliashberg equations (4 atoms, 9×9×9 k-mesh, 3×3×3 q-mesh, 22×22×22 fine k- and q-mesh): 15 min on 16 vCPUs (AMD EPYC).", "Together these used 3.9 vCPU-hours."]}}